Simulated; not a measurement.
{"formula": "PdAu2Ga4", "space_group": "C2/m", "property": "relaxed structure and formation energy", "method": {"name": "r²SCAN", "program": "our DFT code", "known_error": "On alloys and other crystals with few anions or none in our tests, it missed measured formation enthalpies by 0.05 eV per atom and volumes by 1.5% on average. Its competing phases and elements may have used any of our builds. Put on one zero, their energies agreed within 0.13 meV per atom in nine of ten, but about one magnetic run in fifty ended in another state."}, "notes": ["A learned potential took the relaxation's first steps, and DFT finished it. No distortion of lower symmetry was looked for, except any that an order of spins or orbitals brings, so the crystal may be unstable against one.", "The values with spin–orbit coupling rest on a further run, with no atom moved. All the others leave it out. In our tests on six compounds, our DFT code and VASP differed by 0.01 eV per atom on average in the coupling's effect on the formation energy.", "The hull is built from a list of measured and predicted phases of these elements, in the same method. Most of those were relaxed by a learned potential and then loosely by DFT, which in a few left the potential's cell as it was.", "In our tests the cohesive energies of 22 transition metals missed by 0.4 eV per atom on average, and a compound carries its elements' errors in proportion.", "The states at the Fermi level are averaged over about 0.1 eV.", "A label such as Ga1 counts that element's sites, in the structure's order.", "The formation energy is relative to fcc Pd (ferromagnetic in r²SCAN, unlike the real metal; the moments lower that metal by about 10 meV per Pd atom), fcc Au and α-Ga.", "Our list of phases has no other structure of this formula, so none was compared."], "structure": {"cell": {"a": 12.897, "b": 3.41, "c": 6.306, "beta": 116.71}, "sites": [["Pd", "2a", 0, 0, 0], ["Au", "4i", 0.2481, 0, 0.2938], ["Ga", "4i", 0.0865, 0, 0.4551], ["Ga", "4i", 0.3701, 0, 0.0659]], "relaxed_in": "r²SCAN", "before_relaxation": {"source": "a calculated one from the Alexandria database", "space_group": "C2/m", "cell": {"a": 13.147, "b": 3.423, "c": 6.353, "beta": 116.9}, "sites": [["Pd", "2a", 0, 0, 0], ["Au", "4i", 0.2468, 0, 0.2928], ["Ga", "4i", 0.0867, 0, 0.4557], ["Ga", "4i", 0.3728, 0, 0.0745]]}}, "values": {"formation_energy_eV_per_atom": -0.282, "energy_above_hull_meV_per_atom": 64, "cohesive_energy_eV_per_atom": 3.47, "band_gap_eV": 0.0, "states_at_fermi_level_per_eV_per_atom": 0.26, "unenhanced_sommerfeld_coefficient_mJ_per_K2_per_mol_of_atoms": 0.62, "density_g_per_cm3": 10.45, "volume_Å3_per_atom": 17.69, "magnetic_order": "none", "formation_energy_with_spin_orbit_eV_per_atom": -0.293, "band_gap_with_spin_orbit_eV": 0.0, "states_at_fermi_level_with_spin_orbit_per_eV_per_atom": 0.26, "dimensions_of_bonding": 3, "is_polar": false, "nearest_neighbours_Å": {"Ga–Ga": 2.54, "Pd–Ga": 2.55, "Au–Ga": 2.56}, "neighbours": {"Pd": "6 Ga (4 at 2.55 and 2 at 2.57 Å) and 2 Au at 2.89 Å", "Au": "6 Ga (1 at 2.56, 2 at 2.63 and 3 at 2.70 Å), 1 Pd at 2.89 Å and 2 Au at 3.09 Å", "Ga1": "5 Ga (1 at 2.54, 2 at 3.25 and 2 at 3.29 Å), 1 Pd at 2.57 Å and 3 Au (2 at 2.63 and 1 at 2.70 Å)", "Ga2": "2 Pd at 2.55 Å, 3 Au (1 at 2.56 and 2 at 2.70 Å) and 6 Ga (2 at 3.25, 2 at 3.29 and 2 at 3.30 Å)"}, "shortest_distances_of_other_pairs_Å": {"Pd–Pd": 3.41}, "lowest_mixture_of_other_formulas": [{"formula": "AuGa2", "space_group": "Fm-3m", "share_of_atoms": 0.429, "formation_energy_eV_per_atom": -0.225, "structure_is_from": "the Materials Project"}, {"formula": "AuGa", "space_group": "Pnma", "share_of_atoms": 0.286, "formation_energy_eV_per_atom": -0.219, "structure_is_from": "the Materials Project"}, {"formula": "PdGa", "space_group": "P2_13", "share_of_atoms": 0.286, "formation_energy_eV_per_atom": -0.656, "structure_is_from": "the Materials Project"}], "energy_above_that_mixture_meV_per_atom": 64}, "notes_on_the_results": {"notes": ["No lower state came from starting with parallel spins."]}, "run_times": {"relaxation_and_ground_state": ["The learned potential PET-MAD, first guess at the structure, which DFT may not use (7 atoms): 12 s on 4 vCPUs (AMD EPYC).", "Our DFT code, r²SCAN single point, 4 runs (7 atoms): from 10 s (288 k-points, light settings) to 19 s (288 k-points, spin-polarised, light settings) on 4 vCPUs, summing to 58 s.", "Our DFT code, r²SCAN single point (7 atoms, 768 k-points): 11 s on 16 vCPUs (AMD EPYC).", "Our DFT code, r²SCAN relaxation, 2 runs (7 atoms): 8 s (324 k-points, 6 steps) and 18 s (768 k-points, 4 steps) on 16 vCPUs (AMD EPYC).", "Our DFT code, r²SCAN single point with band energies (7 atoms, 384 k-points, bands at 483 k-points): 16 s on 16 vCPUs (AMD EPYC).", "Our DFT code, r²SCAN single point with density of states (7 atoms, 225 k-points, 1,800-point k-mesh for the density of states): 11 s on 16 vCPUs (AMD EPYC).", "Our DFT code, r²SCAN+SOC single point with density of states (7 atoms, 225 k-points, 1,800-point k-mesh for the density of states): 38 s on 16 vCPUs (AMD EPYC).", "Together these used 32 vCPU-minutes."]}}